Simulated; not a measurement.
{"formula": "SrSnO3", "space_group": "Imma", "property": "surface energy and band edges", "of": {"face": "(0 1 1)", "terminations": ["half a plane of O, with Sr at 0.15 Å beneath it as cut", "half a plane of O, with Sn at 0.98 Å beneath it as cut"]}, "method": {"name": "r²SCAN on a slab, with HSE06 for the band edges that are marked so", "program": "dft", "known_error": "In our tests on ten faces, ionisation energies were on average 0.4 eV off in HSE06 and 0.8 in r²SCAN, and up to 1.1 and 1.7 too low (MgO), and seven faces' affinities 0.3 and 0.4 eV off on average, and up to 0.9 and 1.2; the surface energy is untested."}, "notes": ["The band edges are the crystal's own, and leave out the face's states in the gap, which either side may hold.", "The cut leaves half of one plane on each side, and a face that ends in a whole plane can have very different values.", "The cut breaks 21.2 Sr–O (2.62 to 3.11 Å) and 10.6 Sn–O (2.06 Å) bonds per nm², for the two new faces together.", "The slab's two sides differ, so its energy and stress are their means, and any pair of numbers is in the order of the terminations.", "The slab is bare and stoichiometric. A learned potential (PET-OMat) chose its cut and starting positions, from which r²SCAN relaxed it, with its middle held. A reconstruction may have been missed.", "The values leave out spin–orbit coupling.", "The remaining notes are on the crystal's structure and ground state.", "The gap in r²SCAN is typically 20 to 30% too narrow, by our tests."], "caution": "Some of these results are doubtful; see the notes after them.", "structure": {"cell": {"a": 5.717, "b": 8.05, "c": 5.763}, "sites": [["Sr", "4e", 0, 0.25, 0.4927], ["Sn", "4a", 0, 0, 0], ["O", "4e", 0, 0.25, 0.9267], ["O", "8g", 0.25, 0.0402, 0.25]], "relaxed_in": "r²SCAN", "starting_structure": "a calculated one from the Materials Project", "slab": {"atoms": 100, "thickness_A": 23.4, "surface_cell": {"a": 5.72, "b": 9.9, "gamma": 90.0}}}, "values": {"mean_surface_energy_J_per_m2": 1.74, "ionisation_energy_eV": [5.25, 7.55], "electron_affinity_eV": [2.7, 5.0], "ionisation_energy_hse06_eV": [5.99, 8.27], "electron_affinity_hse06_eV": [2.52, 4.8], "filled_surface_states_above_valence_top_eV": 0.28, "empty_surface_states_below_conduction_bottom_eV": 0.12, "mean_tensile_surface_stress_averaged_over_directions_N_per_m": 0.1, "outer_atoms_move_out_from_slab_middle_A": [{"O": -0.43}, {"O": -0.17}]}, "measured": ["Measured on SrSnO3 (Pnma): ionisation energy 7.923 eV (film, 11 nm, in situ UPS).", "Measured on SrSnO3 (Pnma): ionisation energy 8.024 eV (film, 11 nm, in situ UPS)."], "ground_state": {"method": "r²SCAN", "program": "dft", "energy_above_hull_meV_per_atom": 0, "magnetic_order": "none"}, "notes_on_the_results": {"notes": ["The surface stress isn't converged with thickness: a thinner slab gives 0.5 N/m.", "Another cut of this face gives 1.8 J/m², as the mean of its two sides."]}, "run_times": {"this_property": ["The learned potential PET-OMat, first guess at the structure, which DFT may not use (10 atoms): 9 s on 4 vCPUs (AMD EPYC).", "The learned potential PET-OMat, screening and relaxations of candidate slabs, 3 runs (at most 128 atoms): from 42 s (1 face) to 9.6 min (12 faces) on 16 vCPUs, summing to 13 min.", "r²SCAN relaxation in a fixed cell, 8 runs (cell with vacuum): from 44 s (40 atoms, 6 k-points, 6 steps) to 44 min (100 atoms, 6 k-points, 18 steps) on 16 vCPUs (AMD EPYC), summing to 58 min.", "r²SCAN single point, 11 runs (cell with vacuum): from 7 s (40 atoms, 6 k-points) to 3.9 min (100 atoms, 12 k-points) on 16 vCPUs, summing to 11 min.", "r²SCAN single point, 8 runs: from 7 s (10 atoms, 96 k-points) to 77 s (30 atoms, 16 k-points, cell with vacuum) on 4 vCPUs, summing to 4.8 min.", "r²SCAN single point with band energies, 4 runs (cell with vacuum): from 67 s (50 atoms, 16 k-points, bands at 24 k-points) to 17 min (100 atoms, 12 k-points, bands at 18 k-points) on 16 vCPUs, summing to 22 min.", "r²SCAN single point with band energies (10 atoms, 4×4×4 k-mesh, bands at 1 k-point): 7 s on 4 vCPUs (Intel Xeon).", "HSE06 single point with band energies (10 atoms, 4×4×4 k-mesh, bands at 1 k-point): 27 s on 16 vCPUs (AMD EPYC).", "HSE06 single point, 4 runs (cell with vacuum): from 2.2 min (30 atoms, 9 k-points) to 32 min (60 atoms, 6 k-points) on 16 vCPUs, summing to 45 min.", "Together these used 40 vCPU-hours.", "These runs were for 4 cuts of its faces together."]}}